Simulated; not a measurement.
{"formula": "ErRuSi", "space_group": "Pnma", "property": "Bader charges", "method": {"name": "r²SCAN, with Bader's analysis of the density", "program": "our DFT code", "known_error": "In our tests on ten compounds of lanthanides with 4f in the core, our DFT code's charge on the lanthanide was 0.03 to 0.08 e higher than VASP's, and no other element's differed by more."}, "notes": ["A Bader charge is not an oxidation state: in a salt it's usually smaller, and in an alloy it also counts how the atoms share the space.", "Our own script averages the atoms' charges, and gives any maximum of the density on a bond between two like atoms of a non-metal or metalloid to those atoms.", "Electrons between the atoms, as in an electride, count as an atom's unless the density has a maximum there.", "The remaining notes are on the crystal's structure and ground state.", "Er is calculated as trivalent, with its 4f electrons held in the core, so their moment and levels are left out. Its PAW file is pslibrary's, regenerated with an added f projector that was set by agreement with VASP."], "caution": "The crystal's structure or ground state is in some doubt; see the notes after the results.", "values": {"mean_charges_e": {"Er": 1.54, "Ru": -1.26, "Si": -0.28}, "mean_basin_volumes_Å3": {"Er": 15.0, "Ru": 20.8, "Si": 16.4}}, "structure": {"cell": {"a": 6.917, "b": 4.292, "c": 7.029}, "sites": [["Er", "4c", 0.0138, 0.25, 0.1878], ["Ru", "4c", 0.3465, 0.25, 0.934], ["Si", "4c", 0.1962, 0.25, 0.6064]], "relaxed_in": "r²SCAN", "starting_structure": "a calculated one from the Materials Project"}, "ground_state": {"method": "r²SCAN", "program": "our DFT code", "energy_above_hull_meV_per_atom": 0, "magnetic_order_without_4f_moments": "none"}, "notes_on_the_results": {"notes": ["The remaining notes are on the crystal's structure and ground state.", "Learned potentials relaxed some other structures of this formula and put them higher, and DFT didn't calculate them, so one may still be lower."]}, "run_times": {"this_property": ["Our DFT code, r²SCAN single point with Bader charges (12 atoms, 400 k-points): 52 s on 4 vCPUs (AMD EPYC)."]}}